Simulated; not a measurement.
{"formula": "Pt3Zn", "space_group": "C2/m", "property": "electric field gradients and quadrupole couplings", "method": {"name": "r²SCAN", "program": "dft", "known_error": "These runs use's own PAW data, which differ from the ground state's."}, "notes": ["The gradients are for atoms at rest. Vzz is the tensor's principal value of largest size. A coupling is the size of eQVzz/h, for the isotope's tabulated quadrupole moment Q (Stone, IAEA, INDC(NDS)-0833, 2021). A site's number counts its element's sites in the structure's order.", "Spin–orbit coupling is left out, which can move the gradients at and beside Pt. In our tests it moved some heavy elements' by next to nothing, and Bi's in Bi₂Se₃ by over half."], "caution": "Some of these results are doubtful; see the notes after them.", "values": {"sites": {"Pt1": {"Vzz_1e21_V_per_m2": 7.54, "asymmetry": 0.23, "Vzz_axis": "at 32° to its shortest bond (to Zn)"}, "Pt2": {"Vzz_1e21_V_per_m2": 1.62, "asymmetry": 0.29, "Vzz_axis": "at 49° to its shortest bond (to Zn)"}, "Zn": {"Vzz_1e21_V_per_m2": -3.06, "asymmetry": 0.52, "isotope": "67Zn", "quadrupole_coupling_size_MHz": 9.02, "highest_NQR_line_MHz": 2.58}}}, "structure": {"cell": {"a": 9.184, "b": 2.782, "c": 4.75, "beta": 102.08}, "sites": [["Pt", "2a", 0, 0, 0], ["Pt", "4i", 0.2425, 0, 0.7456], ["Zn", "2d", 0, 0.5, 0.5]], "relaxed_in": "r²SCAN", "starting_structure": "a calculated one from the Alexandria database"}, "ground_state": {"method": "r²SCAN", "program": "dft", "energy_above_hull_meV_per_atom": 43, "magnetic_order": "none"}, "notes_on_the_results": {"notes": ["By Löwdin's projections in the DFT code, Pt1's d orbitals hold 9.16 electrons, and dxy + dx²−y² − (dxz + dyz)/2 − dz² is −0.12, with z along the axis of Vzz; Pt2's d orbitals hold 9.07 electrons, and dxy + dx²−y² − (dxz + dyz)/2 − dz² is −0.09, with z along the axis of Vzz. These counts move charge from anions to cations, so they compare only between sites with like neighbours, and to about 0.03 electron. A positive imbalance makes Vzz more positive, but uneven p orbitals, which aren't counted, often outweigh it.", "The gradient at Pt1 and Pt2 is what is left of large parts that cancel.", "At Zn, a coarser mesh of k-points may change the gradient by up to a quarter, or by 0.04 × 10²¹ V/m² where it is small.", "We haven't compared a gradient at Pt1 and Pt2 with measurement, so the known error doesn't cover it.", "The remaining notes are on the crystal's structure and ground state.", "The crystal lies 43 meV per atom above another structure of this formula, a measured one (COD 1522607) in space group Pm-3m."]}, "run_times": {"this_property": ["r²SCAN single point with electric field gradients (4 atoms, 18,000 k-points): 66 s on 16 vCPUs (Intel Xeon).", "r²SCAN single point with electric field gradients on a coarser k-mesh as a check (4 atoms, 7,290 k-points): 95 s on 4 vCPUs (Intel Xeon).", "r²SCAN single point (4 atoms, 3,456 k-points): 23 s on 16 vCPUs (Intel Xeon).", "Together these used 30 vCPU-minutes."]}}